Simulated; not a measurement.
{"formula": "SiC", "space_group": "P6_3mc", "property": "point defect", "of": {"defect": "C on Si's site", "site": ["Si", "2b", "1/3", "2/3", 0.3751]}, "method": {"name": "r²SCAN supercell at one k-point, searched from several starting structures in PBEsol, corrected for its size, and set against HSE06's band edges, with the energies of the states that are stable or nearly so from a larger supercell of 304 atoms", "program": "VASP 6.6.1, with our DFT code for the band edges and the permittivity, and pydefect 0.10.1 for the correction", "known_error": "This sort of defect wasn't checked systematically, but donors' levels deeper than 0.1 eV were 0.4 eV from measured ones on average, and anion vacancies' 0.6 eV; formation energies were 0.5 eV off for Schottky and Frenkel pairs, nearly all in halides, and a like calculation of neutral oxygen vacancies was 0.8 eV off; those tests had no larger supercell."}, "notes": ["The remaining notes are on the crystal's structure and ground state.", "The gap in r²SCAN is typically 20 to 30% too narrow, by our tests."], "caution": "The crystal's structure or ground state is in some doubt; see the notes after the results.", "structure": {"cell": {"a": 3.079, "c": 20.137}, "sites": [["Si", "2a", 0, 0, 0], ["Si", "2b", "1/3", "2/3", 0.1249], ["Si", "2b", "1/3", "2/3", 0.3751], ["Si", "2b", "1/3", "2/3", 0.75], ["C", "2a", 0, 0, 0.0938], ["C", "2b", "1/3", "2/3", 0.2186], ["C", "2b", "1/3", "2/3", 0.4688], ["C", "2b", "1/3", "2/3", 0.844]], "relaxed_in": "r²SCAN", "starting_structure": "a measured one from the Crystallography Open Database"}, "values": {"host_band_gap_eV": 2.66, "stable_charges": [0], "transition_levels": [], "formation_energy_with_fermi_level_at_valence_band_top_eV": {"+2": 3.75, "+1": 3.4, "0": 3.23}, "formation_energy_with_fermi_level_in_mid_gap_eV": 3.23, "growth_for_these_energies": {"favours_the_defect": "most", "chemical_potentials_from_elements_at_0_K_eV": {"C": 0.0, "Si": -0.6}, "in_equilibrium_with": ["elemental C"]}, "opposite_growth": {"chemical_potentials_from_elements_at_0_K_eV": {"C": -0.6, "Si": 0.0}, "in_equilibrium_with": ["elemental Si"], "adds_to_formation_energy_eV": 1.2}}, "ground_state": {"method": "r²SCAN", "program": "our DFT code", "energy_above_hull_meV_per_atom": 0, "magnetic_order": "none"}, "notes_on_the_results": {"notes": ["Charges from +2 to −2 were calculated, in a supercell of 144 atoms whose images lie 9.2 Å apart. There, at one mean-value k-point, away from Γ, VASP relaxed 50 defect structures with PBEsol, and then, with r²SCAN, the best at each charge that the defect held. A relaxation stops, often at its first step in the second functional, once it is predicted to gain under 4 meV more in the first or 8 meV in the second, and that gain is counted. One that runs out of steps may have up to 50 meV left. The size correction (after Kumagai and Oba) uses a static permittivity of 9.8 to 10.1 by axis. Each of three sites of Si had its own search through the charges. The numbers here are for the site Si3, on which the defect costs least in r²SCAN, to within 0.1 eV, in mid-gap. Of the four sites that Si has, only three were calculated.", "Aligned by the mean electrostatic potential, HSE06's valence-band top lies 0.49 eV below r²SCAN's, and its conduction-band bottom 0.02 eV above r²SCAN's, whose gap is 2.14 eV with the supercell's settings. Unless it is said below, a deep level stays put while those edges move, so its depth changes by that edge's shift.", "With r²SCAN, VASP also relaxed the states that are stable or nearly so in a larger supercell, of 304 atoms whose images lie 13.4 Å apart, and corrected them likewise. That changed their energies by −0.11 eV at +1 and −0.11 eV at 0. The results include those changes, while the structures and any other state's energy are the first cell's. Counting from the valence-band top, the first cell alone gave no level in the gap. A still larger cell might move the formation energy by up to as much again, either way.", "The defect is neutral at every Fermi level, with no level in the gap. No positive state was found to be stable in the gap (though the crossing (+1/0) lies only 0.16 eV inside the valence band).", "At a charge of 0, it has 4 C at 1.67 Å, where Si had 4 C at 1.89 Å.", "The levels on the other sites are only for information, and are from r²SCAN's energies in the first supercell, counted from HSE06's valence-band top. On Si2 it costs 0.01 eV more in mid-gap, and has no level in the gap. On Si4 it costs 0.04 eV more in mid-gap, and has no level in the gap.", "At a charge of +2 and +1, where it isn't stable, the last carriers may be the band's own, which only so small a cell holds near the defect. An electron that might trap itself beside it wasn't sought. Only the nearest neighbours are listed, so longer bonds may be left out. An element's sites are numbered in the order in which the structure lists them. HSE06 often makes so wide a gap too narrow, by a few tenths of an eV or, in the widest, by over 2 eV, so levels may lie further from one edge or both than is given, and one just inside the true gap may be missed. The edges' error also passes into the formation energies of charged states, and of those with a shallow or localised carrier.", "The remaining notes are on the crystal's structure and ground state.", "One structure of this formula that might lie lower, SiC (a second form in space group R3m, with 98 atoms in its primitive cell), went uncalculated, so the energy above the hull may be too low."]}, "run_times": {"this_property": ["Our DFT code, r²SCAN single point (16 atoms, 128 k-points): 8 s on 4 vCPUs (AMD EPYC).", "Our DFT code, HSE06 single point (16 atoms, 128 k-points): 29 s on 16 vCPUs (AMD EPYC).", "Our DFT code, r²SCAN single point with band energies (16 atoms, 200 k-points, bands at 4 k-points): 8 s on 4 vCPUs (AMD EPYC).", "Our DFT code, r²SCAN DFPT Γ-point phonons, permittivity and Born charges with their ground state (16 atoms, 128 k-points, further k-points of its own for the field's response): 30 s on 16 vCPUs (AMD EPYC).", "pydefect, finite-size charge corrections, 60 runs: 2 to 5 s each on 4 vCPUs, summing to 2.8 min.", "Its runs, timed or not, include those on the perfect crystal, and any on an element, but not those behind its hull of competing phases."]}}